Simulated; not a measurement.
{"formula": "EuVO4", "space_group": "I4_1/amd", "property": "a lanthanide's 4f levels, the gap with them, and whether a valence holds", "method": {"name": "r²SCAN+U on the 4f shell, starting from the crystal as relaxed in r²SCAN", "program": "our DFT code", "settings": {"U": 5, "valence": 3}, "run_in": "r²SCAN+U, with Eu³⁺ and U = 5 eV", "in_general": "The crystal is recalculated, unmoved, with U on the 4f electrons, their spins usually parallel, without spin–orbit coupling or multiplets. Gaps are mostly too narrow: at U = 5 eV, EuO gets 0.3 eV in its measured cell, against 0.9 measured (Steeneken, arXiv:1203.6771), and less if relaxed without U. Trivalent ions' 4f levels lie too low against anions' states (empty ones by 1.5–2.5 eV in four oxides), widening Ce³⁺'s gaps. Our DFT code or VASP gives the states and their weights on the 4f shell, and our own scripts steer the shell to its valence and read the levels from those weights.", "caveats": ["This method tends to put a trivalent ion's 4f levels too low against an anion's states. At U = 5 eV, measured gaps put that error at 1.5 to 2.5 eV for the empty levels of four oxides. Filled levels seem at least as far off, and the error may be different beside other anions.", "The U of 5 eV was chosen here among published values, partly by the measured gaps of the lanthanides' sesquioxides, which may have included this crystal."]}, "notes": ["Which orbitals are filled was chosen by a search in PBEsol+U, which doesn't prove that no filling is lower."], "structure": {"origin_choice": 2, "cell": {"a": 7.247, "c": 6.36}, "sites": [["Eu", "4a", 0, 0.75, 0.125], ["V", "4b", 0, 0.25, 0.375], ["O", "16h", 0, 0.0685, 0.2036]], "relaxed_in": "r²SCAN", "starting_structure": "a calculated one from the Materials Project"}, "values": {"band_gap_with_the_4f_electrons_by_r²SCAN+U_in_eV": 2.36, "position_of_the_highest_filled_4f_level_by_r²SCAN+U_in_eV": -3.4, "position_of_the_lowest_empty_4f_level_by_r²SCAN+U_in_eV": 2.4, "whether_the_4f_shell_keeps_its_valence_in_r²SCAN+U": true}, "notes_on_the_results": {"notes": ["4f levels: our DFT code calculated the crystal again in r²SCAN+U, with U − J = 5 eV on Eu's 4f electrons, which are in the valence, without spin–orbit coupling and without moving an atom. It started Eu as Eu³⁺, 4f⁶, with all 4f spins parallel.", "The shell keeps that count. Its empty orbitals take 0.09 electrons more, by mixing with the neighbours' states.", "The highest filled 4f level is centred 3.4 eV below the top of the filled states that are less than half 4f, and the lowest empty one 2.4 eV above that top. This method tends to put a trivalent ion's 4f levels too low against an anion's states. At U = 5 eV, measured gaps put that error at 1.5 to 2.5 eV for the empty levels of four oxides. Filled levels seem at least as far off, and the error may be different beside other anions.", "Band gap with the 4f electrons: 2.36 eV, from states that are 0% 4f to states that are 96% 4f. Between the states that are less than half 4f, it is about 3.3 eV.", "The spin moment on Eu is 5.90 μB, and the net spin moment 6.00 μB per formula unit. By Hund's rules the free ion has an orbital moment too, which is left out here, and which cancels the spin, for J = 0."]}, "run_times": {"this_calculation": ["Our DFT code, r²SCAN+U ground state and band edges, after a search of 4f occupations in PBEsol+U (12 atoms, 32 k-points, spin-polarised): 39 s on 16 vCPUs (Intel Xeon)."]}}